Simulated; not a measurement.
{"formula": "ZrMn2CP", "space_group": "Cmcm", "property": "altermagnetism and spin splitting", "method": {"name": "r²SCAN", "program": "dft", "known_error": "Its classing of a given order agreed with a second analysis for all 137 antiferromagnets in our tests, so it is as sure as the calculated order and structure."}, "notes": ["The remaining notes are on the crystal's structure and ground state.", "r²SCAN can give a metal moments that are too large, or that the real one lacks, and can choose the wrong order."], "structure": {"cell": {"a": 3.436, "b": 10.865, "c": 6.766}, "sites": [["Zr", "4c", 0, 0.4681, 0.25], ["Mn", "8f", 0, 0.1669, 0.0553], ["C", "4a", 0, 0, 0], ["P", "4c", 0, 0.7411, 0.25]], "relaxed_in": "r²SCAN", "starting_structure": "a calculated one, made by putting other elements into a structure from the Materials Project or the Crystallography Open Database and relaxing it with the learned potential PET-OMat"}, "values": {"is_altermagnet": false, "largest_spin_moment_within_a_sphere_μB": 2.02, "best_other_order_less_best_altermagnet_meV_per_magnetic_atom": -49}, "ground_state": {"method": "r²SCAN", "program": "dft", "energy_above_hull_meV_per_atom": 66, "magnetic_order": "antiferromagnetic"}, "notes_on_the_results": {"notes": ["In the calculated order, spins are parallel out to 2.60 Å, and opposed in all of the Mn–Mn pairs at 2.63 Å and in none at 3.44 Å. The real crystal's pattern can be another.", "It isn't an altermagnet, since a translation takes one spin's atoms to the other's, which makes the two spins' bands the same at every k-point. Of the orders that were searched, the best altermagnet lies 49 meV per Mn higher. That compares the best order of each sort on the structure and k-points of the search's rougher runs, and so leaves out what each gains by relaxing."]}}